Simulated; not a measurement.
{"formula": "La6CrO12", "space_group": "R-3", "property": "Seebeck coefficient against doping and temperature", "of": {"carriers": "electrons"}, "method": {"name": "Boltzmann equation at a constant relaxation time, on r²SCAN's bands with spin–orbit coupling", "program": "The DFT code and BoltzTraP2 26.3.1", "known_error": "In our only tests with gaps over 1 eV in r²SCAN, on three oxides and TiCoSb, whose gaps reach 2.2 eV, it fell short of all 14 measured coefficients, typically by a third."}, "notes": ["BoltzTraP2 interpolated the bands from 48 k-points that symmetry leaves distinct, and misses further points near the edges by about 3 meV.", "Each mass is that of one parabolic band with as many electrons and the same conductivity or Seebeck coefficient. Those are of the electrons alone, and count the undoped crystal's own among them.", "The values without an axis are for grains of all orientations side by side.", "While one sign of carrier conducts, the coefficient depends on how the relaxation time changes with energy, and not on its length. The second set of values has scattering in proportion to the density of states, which in doped crystals missed measurements by more, nearly always falling short, and sometimes had the wrong sign.", "Doping only moves the Fermi level in the static crystal's bands, which is crude at 10²¹ per cm³. Phonon drag and polarons are left out, and whether the crystal can be so doped or so heated isn't calculated.", "The remaining notes are on the crystal's structure and ground state.", "The gap in r²SCAN is typically 20 to 30% too narrow, by our tests."], "caution": "Some of these results are doubtful; see the notes after them.", "structure": {"cell": {"a": 10.205, "c": 9.884}, "sites": [["La", "18f", 0.0509, 0.2584, 0.65], ["Cr", "3a", 0, 0, 0], ["O", "18f", 0.0393, 0.2289, 0.4057], ["O", "18f", 0.0405, 0.1695, 0.8962]], "relaxed_in": "r²SCAN", "starting_structure": "a guess, made by putting other elements into a known structure and scaling its cell"}, "values": {"net_doping_per_cm3": [1e+18, 1e+19, 1e+20, 1e+21], "seebeck_coefficient_microvolt_per_K": {"300 K": [-774, -575, -377, -177], "600 K": [-784, -617, -419, -218], "900 K": [467, -73, -423, -233]}, "seebeck_coefficient_with_scattering_by_density_of_states_microvolt_per_K": {"300 K": [-734, -536, -337, -142], "600 K": [-752, -599, -401, -201], "900 K": [514, 30, -409, -223]}, "seebeck_coefficient_by_axis_microvolt_per_K": {"a": {"300 K": [-779, -580, -382, -182], "600 K": [-780, -621, -422, -221], "900 K": [500, -17, -423, -235]}, "c": {"300 K": [-767, -568, -370, -169], "600 K": [-790, -613, -414, -213], "900 K": [391, -175, -423, -230]}}, "conductivity_over_relaxation_time_1e18_per_ohm_m_s": {"300 K": [0.0014, 0.014, 0.14, 1.2], "600 K": [0.00062, 0.0061, 0.06, 0.55], "900 K": [0.0083, 0.0069, 0.038, 0.35]}, "conductivity_over_relaxation_time_by_axis_1e18_per_ohm_m_s": {"a": {"300 K": [0.0012, 0.012, 0.12, 1.0], "600 K": [0.00056, 0.0055, 0.054, 0.5], "900 K": [0.0087, 0.0067, 0.035, 0.32]}, "c": {"300 K": [0.0017, 0.017, 0.17, 1.4], "600 K": [0.00074, 0.0073, 0.072, 0.66], "900 K": [0.0076, 0.0073, 0.045, 0.41]}}, "undoped_seebeck_coefficient_microvolt_per_K": {"600 K": 678, "900 K": 512}, "undoped_seebeck_coefficient_with_scattering_by_density_of_states_microvolt_per_K": {"600 K": 757, "900 K": 548}, "undoped_seebeck_coefficient_by_axis_microvolt_per_K": {"a": {"600 K": 736, "900 K": 539}, "c": {"600 K": 537, "900 K": 449}}, "undoped_conductivity_over_relaxation_time_1e18_per_ohm_m_s": {"600 K": 0.0002, "900 K": 0.009}, "undoped_conductivity_over_relaxation_time_by_axis_1e18_per_ohm_m_s": {"a": {"600 K": 0.00021, "900 K": 0.0095}, "c": {"600 K": 0.00017, "900 K": 0.0081}}, "undoped_carriers_of_each_sign_per_cm3": {"600 K": 5.9e+16, "900 K": 3.9e+18}, "fermi_level_above_the_conduction_band_bottom_eV": {"300 K": [-0.19, -0.14, -0.07, -0.01], "600 K": [-0.44, -0.32, -0.2, -0.08], "900 K": [-0.58, -0.5, -0.33, -0.15]}, "conductivity_mass_in_electron_masses": {"300 K": [21, 21, 21, 24], "600 K": [46, 46, 47, 51], "900 K": [74, 74, 74, 80]}, "seebeck_mass_in_electron_masses": {"300 K": [8.8, 8.8, 8.7, 7.8], "600 K": [6.1, 6.1, 6.0, 5.6], "900 K": [4.6, 4.6, 4.5, 4.2]}, "highest_power_factor_over_relaxation_time_1e10_W_per_m_K2_s": {"300 K": 3.7, "600 K": 2.6, "900 K": 1.9}, "doping_at_that_power_factor_per_cm3": {"300 K": 7e+20, "600 K": 1e+21, "900 K": 1e+21}, "seebeck_coefficient_at_that_power_factor_microvolt_per_K": {"300 K": -204, "600 K": -218, "900 K": -233}, "gap_of_these_bands_eV": 1.14}, "ground_state": {"method": "r²SCAN", "program": "dft", "energy_above_hull_meV_per_atom": 136, "magnetic_order": "none"}, "notes_on_the_results": {"notes": ["The undoped crystal's own electrons and holes change the coefficient by 10 μV/K or more up to 10¹⁸ per cm³ at 600 K and up to 10²⁰ at 900 K, and the second set's often at heavier doping and lower temperature too. Those values, of which some even have their sign reversed, hang on the gap, and on giving electrons and holes the same relaxation time. r²SCAN usually makes a gap too narrow. HSE06 gives these bands a gap of 2.03 eV.", "The electrons are so heavy that they may hop rather than move in bands, which the calculation assumes.", "The bands have a gap of 1.14 eV, against a gap of 1.15 eV without spin–orbit coupling. r²SCAN puts empty f bands too low and filled ones too high, so these results would be unreliable if the narrow f bands of La lay near a band edge, which this calculation doesn't tell.", "Within 0.3 eV of their bottom, the conduction bands have minima at the zone-boundary point k = (0.5, 0.5, 0) (3 valleys), at the zone-boundary point k = (0, 1, 0.5) (one valley, 0.05 eV higher) and at the zone-boundary point k = (0, 1, 0.5) (one valley, 0.10 eV higher). Here k is in the reciprocal axes of the conventional cell. Valleys with a barrier of under 15 meV between them count as one.", "The undoped values hang on the gap, and the coefficient above all on the assumption that electrons and holes have the same relaxation time. At 600 K they hold only for a perfect crystal, since a real one's defects can outnumber so few carriers. At 600 K the coefficient can be tens of μV/K off, since the sums count no state over 18 kT from the Fermi level. At 300 K the gap is too wide for the sums to give them.", "The highest power factor is sought among the dopings of 10¹⁷ to 10²¹ per cm³ that give the coefficient the carriers' own sign, and leave the Fermi level within 0.5 eV of the gap. At 600 and 900 K it is still rising at one of those limits."]}, "run_times": {"this_property": ["r²SCAN+SOC single point with band energies, 2 runs (19 atoms, 54 k-points): 18 s (bands at 30 k-points) and 24 s (bands at 50 k-points) on 16 vCPUs (Intel Xeon).", "BoltzTraP2, band interpolation and Boltzmann transport (19 atoms, 19 bands, 48 irreducible k-points): 5 s on 4 vCPUs (Intel Xeon).", "BoltzTraP2, band interpolation and search for valleys (19 atoms, 19 bands, 48 irreducible k-points): 2 s on 4 vCPUs (Intel Xeon).", "Together these used 12 vCPU-minutes."]}}